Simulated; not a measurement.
{"formula": "Si2(CN2)N2", "space_group": "Aea2", "property": "piezoelectric response", "method": {"name": "r²SCAN, from the Berry phases and stresses of strained cells, the Born charges and the vibrations at Γ, at 0 K", "program": "dft", "known_error": "In our tests of r²SCAN on three crystals like wurtzite, d₃₃ was 2 to 20% from the measured one, and a soft crystal's coefficients, or those whose electrons' and atoms' parts largely cancel, can be much further off."}, "notes": ["The coefficients are the independent ones of one domain, in Voigt's notation, with x along a and y in the plane of a and b. e is for a held strain, and d for a free crystal.", "The remaining notes are on the crystal's structure and ground state.", "The gap in r²SCAN is typically 20 to 30% too narrow, by our tests."], "values": {"largest_longitudinal_e_C_per_m2": null, "largest_longitudinal_d_pC_per_N": null, "largest_shear_d_pC_per_N": null, "size_of_hydrostatic_d_pC_per_N": null, "largest_longitudinal_g_mV_m_per_N": null, "largest_thickness_coupling_k2_percent": null, "largest_shear_thickness_coupling_k2_percent": null, "largest_clamped_film_e31f_C_per_m2": null, "largest_harvesting_figure_GPa": null, "e_C_per_m2": null, "d_pC_per_N": null}, "structure": {"cell": {"a": 5.469, "b": 13.925, "c": 4.85}, "sites": [["Si", "8b", 0.0971, 0.2023, 0], ["C", "4a", 0, 0, 0.0488], ["N", "8b", 0.0289, 0.0856, 0.0552], ["N", "8b", 0.1257, 0.2281, 0.6544]], "relaxed_in": "r²SCAN", "starting_structure": "a calculated one from the Materials Project"}, "ground_state": {"method": "r²SCAN", "program": "dft", "energy_above_hull_meV_per_atom": 85, "magnetic_order": "none"}, "notes_on_the_results": {"notes": ["No reliable coefficients were found. With the atoms free, the lowest eigenvalue of the elastic constants, which counts a shear's constant twice, is −18.2 GPa, and still −11.4 GPa with the vibrations and strains stiffened by their likely error, so in this method the structure is mechanically unstable. The lowest eigenvalue belongs to the strain ε₆, with x along a and y in the plane of a and b. What the strained cells gave in r²SCAN follows. Those numbers are for a cell that is held in this shape, and don't count as results. Elastic constants, with the atoms free and no field: C₁₁ = 174, C₁₂ = 117, C₁₃ = 25.1, C₂₂ = 476, C₂₃ = 61.3, C₃₃ = 217, C₄₄ = −8.6, C₅₅ = 88.8 and C₆₆ = −9.1 GPa. Piezoelectric stress coefficients, with x along a and y in the plane of a and b: e₁₅ = 0.03, e₂₄ = −0.17, e₃₁ = 0.19, e₃₂ = 0.40 and e₃₃ = −0.16 C/m²."]}, "run_times": {"this_property": ["r²SCAN DFPT Γ-point phonons, permittivity and Born charges with their ground state (14 atoms, 75 k-points, 144-point k-mesh for the field's response in a reduced basis): 91 s on 16 vCPUs (AMD EPYC).", "r²SCAN single point with Berry-phase polarisation, 7 runs (14 atoms, 5×5×5 k-mesh): 20 to 37 s each on 4 vCPUs (AMD EPYC), summing to 3.1 min.", "Together these used 37 vCPU-minutes."]}}